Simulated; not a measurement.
{"molecule": "Ir(NH2)3", "what": "The cross section and rate for the ionisation of triamidoiridium by electrons, with its polarisability, in the gas", "formula": "H6IrN3", "ligands": {"NH2": "amido"}, "about": "Each species is calculated as one molecule in vacuum, in its lowest form found. Molecules are chosen to fill series, and some have never been made.", "series": ["The ions of M(NH2)3, in the gas", "The ions of IrX3, in the gas", "The ions of IrF₃₋ₙ(NH2)ₙ, in the gas", "The ions of IrCl₃₋ₙ(NH2)ₙ, in the gas", "The ions of Ir(NH2)ₙ, in the gas"], "method": {"structure": "The lowest form found of the neutral, a singlet, from starts that the learned potential OrbMol-v2 proposed. It was relaxed in ωB97X-D3(BJ), in PySCF.", "cross_section": "The binary-encounter-Bethe (BEB) model of Kim and Rudd (Phys. Rev. A 50, 3954), a formula with no fitted constant, on the binding and kinetic energies of Hartree–Fock orbitals from PySCF 2.15.1. Those are in def2-TZVP. The level with the largest share (100%) of the orbital that ωB97X-D3(BJ)'s ion lacks is moved to ωB97M-V's vertical ionisation energy, as is any that lies above that, and the others keep Hartree–Fock's energies, which are often too deep. The rates depend strongly on those levels, so they're rougher than the peak. It's the total over all the ions that a collision gives, but leaves out excitation followed by autoionisation. Orbitals of like energies are listed together. Atoms beyond Ne have that basis uncontracted, and SBKJC core potentials, after Huo and Kim (Chem. Phys. Lett. 319, 576). Ionisation from those cores is left out.", "on_G₀W₀'s_levels": "The same sum, on ωB97X-D3(BJ)'s orbitals in that basis, with their binding energies from PySCF's G₀W₀ (density-fitted, by analytic continuation), and with no level moved. Each estimates a band of the photoelectron spectrum, without spin–orbit coupling, though beyond about 20 eV a real band often breaks up into satellites. Levels that DFT puts deeper than 40 eV only keep DFT's energies, and are marked so. A level's make-up is Löwdin's, in the free atoms' orbitals.", "dipole_and_polarisability": "ωB97M-V without its VV10 term, in PySCF, with all electrons in x2c-TZVPPall and diffuse functions. The polarisability is the electronic part alone, from the dipole in small static fields."}, "checks_against_measurements": ["On 1 measured peak cross section of a transition metal's compound, BEB on Hartree–Fock's levels is off by 0.30 Å² (2.0%), but that is too few to judge. BEB on G₀W₀'s levels is off by 9.7%.", "The rates, and the cross sections away from the peak, aren't checked.", "On 23 measured first photoelectron bands of transition metals' compounds (mostly closed shells), G₀W₀ is off by a mean of 0.25 eV (2.6%) and at most 0.7 eV, which passes the limit of 5% that was set beforehand. Their deeper levels aren't checked.", "On 16 measured polarisabilities (of hydrides, halides, three metallocenes and OsO4), ωB97M-V is off by a mean of 0.31 Å³ (3.6%), which passes the limit of 6% that was set beforehand, as do its trends. It had no case like this one, so this counts as unchecked."], "vertical_ionisation_energy_eV": {"ωB97M-V": 7.64, "PBE0-D3(BJ)": 7.53, "r²SCAN-D4": 7.45, "B2GP-PLYP-D3(BJ)": 7.65, "CCSD(T)": 7.72}, "Hartree–Fock_orbitals_[binding_eV,kinetic_eV,electrons]": [[8.8, 45.9, 2, "moved to the ionisation energy"], [10.0, 43.2, 2], [10.3, 60.5, 4], [11.6, 39.3, 4], [16.0, 46.9, 4], [16.6, 42.4, 2], [17.7, 35.6, 2], [18.1, 36.1, 4], [30.2, 51.4, 6], [66.7, 60.2, 6], [114.3, 45.9, 2], [423.1, 601.9, 6]], "BEB_cross_section_Å²": {"8 eV": 0.0689, "10 eV": 0.475, "12 eV": 1.41, "15 eV": 3.15, "20 eV": 5.96, "30 eV": 10.1, "50 eV": 13.5, "70 eV": 14.3, "100 eV": 14.0, "200 eV": 11.3, "500 eV": 6.74, "1000 eV": 4.11}, "its_peak": {"eV": 76, "Å²": 14.3}, "BEB_rate_coefficient_for_Maxwellian_electrons_m³_per_s": {"kT = 2 eV": {"value": 7.5e-16, "with_the_methods'_highest_and_lowest_ionisation_energies": [7.3e-16, 8.1e-16]}, "kT = 3 eV": {"value": 4.6e-15, "with_the_methods'_highest_and_lowest_ionisation_energies": [4.5e-15, 4.8e-15]}, "kT = 5 eV": {"value": 2.4e-14, "with_the_methods'_highest_and_lowest_ionisation_energies": [2.4e-14, 2.5e-14]}, "kT = 10 eV": {"value": 1.1e-13, "with_the_methods'_highest_and_lowest_ionisation_energies": [1.1e-13, 1.1e-13]}}, "on_G₀W₀'s_levels": {"G₀W₀_levels_[binding_eV,kinetic_eV,electrons,make-up]": [[7.4, 44.4, 2, "70% Ir 5d, 25% Ir 6s"], [8.0, 58.8, 4, "92% Ir 5d"], [9.1, 45.2, 2, "100% N 2p"], [10.5, 40.9, 4, "91% N 2p"], [14.4, 48.6, 4, "56% N 2p, 35% Ir 5d"], [15.0, 42.7, 2, "67% N 2p"], [16.5, 36.6, 6, "64% N 2p, 29% H 1s"], [26.1, 52.4, 6, "63% N 2s, 28% H 1s"], [57.9, 60.8, 2, "100% Ir 5p", "DFT's"], [59.9, 60.5, 4, "98% Ir 5p", "DFT's"], [102.5, 46.8, 2, "97% Ir 5s", "DFT's"], [392.0, 601.4, 6, "100% N 1s", "DFT's"]], "BEB_cross_section_Å²": {"8 eV": 0.116, "10 eV": 1.27, "12 eV": 2.8, "15 eV": 4.99, "20 eV": 8.56, "30 eV": 13.2, "50 eV": 16.7, "70 eV": 17.4, "100 eV": 16.8, "200 eV": 13.3, "500 eV": 7.85, "1000 eV": 4.76}, "its_peak": {"eV": 70, "Å²": 17.4}, "BEB_rate_coefficient_for_Maxwellian_electrons_m³_per_s": {"kT = 2 eV": 1.4e-15, "kT = 3 eV": 7.8e-15, "kT = 5 eV": 3.6e-14, "kT = 10 eV": 1.5e-13}, "agreement": "Its first level, at 7.44 eV, is 5% below ωB97M-V's vertical ionisation energy without its spin–orbit shift. Its peak is 22% above that on Hartree–Fock's levels, and its rate at kT = 3 eV is 71% above theirs."}, "in_ωB97M-V": {"dipole_moment_D": 0.0, "mean_polarisability_Å³": 10.7}, "atoms_in_ωB97X-D3(BJ)_Å": "Ir 0.000 0.000 0.000; N 1.412 -0.189 -1.178; H 1.900 0.598 -1.582; H 1.765 -1.087 -1.477; N 0.319 0.096 1.818; H 0.479 0.967 2.304; H 0.349 -0.718 2.416; N -1.732 0.093 -0.640; H -2.179 0.962 -0.894; H -2.316 -0.721 -0.768", "run_times": ["ωB97X-D3(BJ) relaxations of a neutral species, with its vibrations, and its single points in four functionals and with spin–orbit coupling, and its ions at that structure, its Hartree–Fock orbitals and its dipole in small fields, in PySCF (10 atoms): 859 s on 4 vCPUs (AMD EPYC).", "ωB97X-D3(BJ) single points of a neutral and its cation, with the neutral's Hartree–Fock orbitals and G0W0 levels, in PySCF (10 atoms): 24 s on 4 vCPUs (AMD EPYC)."]}